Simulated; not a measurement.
{"formula": "GaAlAs2", "space_group": "P-4m2", "property": "dielectric response", "method": {"name": "r²SCAN perturbation theory, at 0 K", "program": "dft", "known_error": "In our tests against measurements, in r²SCAN, electronic permittivities of main-group and closed-shell compounds were typically 4% too high (65 crystals), and static ones under 20 were 4% off (85, mostly measured at room temperature)."}, "notes": ["In our tests on crystals that have gaps under 1.5 eV and no Pb or Bi, the electronic permittivity was up to 40% off.", "The indices and the reflectance, at normal incidence, hold well below the gap and above the vibrations, and the polarisability is by Clausius and Mossotti's relation. A single permittivity is a mean over directions, and the single index and the reflectance follow from the mean electronic permittivity. The principal indices are listed lowest first, and the birefringence is their spread.", "Tensors have x along a and y in the plane of a and b, and a Born tensor is that of the atom at its site's listed position, with a row for each direction of the field.", "The listed frequencies are harmonic, at Γ and transverse, with each degenerate set given once. Stability away from Γ wasn't calculated.", "The static permittivity is for a cell that keeps its shape, so it leaves out any part from a piezoelectric strain.", "The remaining notes are on the crystal's structure and ground state.", "The gap in r²SCAN is typically 20 to 30% too narrow, by our tests."], "caution": "Some of these results are doubtful; see the notes after them.", "values": {"static_permittivity": 11.7, "electronic_permittivity": 9.73, "ionic_permittivity": 2.01, "refractive_index": 3.12, "principal_refractive_indices": [3.118, 3.12, 3.12], "birefringence": 0.002, "reflectance_below_the_gap": 0.265, "electronic_polarisability_Å3_per_formula_unit": 16.2, "static_permittivity_tensor": [[11.7, 0, 0], [0, 11.7, 0], [0, 0, 11.8]], "electronic_permittivity_tensor": [[9.73, 0, 0], [0, 9.73, 0], [0, 0, 9.72]], "born_charges_e": [{"site": "Ga", "mean": 2.24, "tensor": [[2.27, 0, 0], [0, 2.27, 0], [0, 0, 2.18]]}, {"site": "Al", "mean": 2.08, "tensor": [[2.02, 0, 0], [0, 2.02, 0], [0, 0, 2.2]]}, {"site": "As", "mean": -2.16, "tensor": [[-2.1, 0, 0], [0, -2.19, 0], [0, 0, -2.19]]}], "infrared_active_frequencies_cm-1": [94, 248, 252, 354, 374], "permittivity_that_each_adds": [0.05, 0.57, 0.37, 0.72, 0.31], "other_optical_frequencies_cm-1": [219], "highest_polar_longitudinal_frequency_cm-1": 394}, "structure": {"cell": {"a": 4.013, "c": 5.668}, "sites": [["Ga", "1a", 0, 0, 0], ["Al", "1c", 0.5, 0.5, 0.5], ["As", "2g", 0, 0.5, 0.2507]], "relaxed_in": "r²SCAN", "starting_structure": "a calculated one from the Open Quantum Materials Database"}, "ground_state": {"method": "r²SCAN", "program": "dft", "energy_above_hull_meV_per_atom": 4, "magnetic_order": "none"}, "notes_on_the_results": {"notes": ["The k-mesh may be coarse for the vibrations. It wasn't refined further, since a small error in their forces would change the static permittivity by under 4%.", "Of the 2.01 that the ions add to the mean permittivity, 0.72 comes from the vibration at 354 cm⁻¹ (kinetic energy 72% Al and 27% As), 0.57 from that at 248 cm⁻¹ (53% As and 46% Ga) and 0.37 from that at 252 cm⁻¹ (71% Ga and 28% As). The polar vibrations' mean frequency, weighted by what each adds and taken over inverse squares, is 293 cm⁻¹. That leaves out those under 248 cm⁻¹, which together add only 0.05.", "The lowest optical vibration's kinetic energy is 59% As, 25% Ga and 16% Al, and the highest one's 88% Al and 12% As."]}, "run_times": {"this_property": ["r²SCAN DFPT Γ-point phonons, permittivity and Born charges with their ground state (4 atoms, 150 k-points, 968-point k-mesh for the density and further k-points of its own for the field's response): 47 s on 4 vCPUs (AMD EPYC)."]}}